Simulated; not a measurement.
{"formula": "PtGe2Te2S2", "space_group": "C2/m", "property": "electric field gradients and quadrupole couplings", "method": {"name": "r²SCAN+rVV10", "program": "dft", "known_error": "In our tests on 74 crystals, 83 quadrupole couplings of various elements lay typically 10% from the measured ones, and within 25% four times in five, though small ones can be far off."}, "notes": ["The gradients are for atoms at rest. Vzz is the tensor's principal value of largest size. A coupling is the size of eQVzz/h, for the isotope's tabulated quadrupole moment Q (Stone, IAEA, INDC(NDS)-0833, 2021).", "Spin–orbit coupling is left out, which can move the gradients at and beside Pt and Te. In our tests it moved some heavy elements' by next to nothing, and Bi's in Bi₂Se₃ by over half.", "The remaining notes are on the crystal's structure and ground state.", "Without spin–orbit coupling, a narrow gap in r²SCAN+rVV10 of a compound of Sb, Te, Hg or Tl can be too wide as well as too narrow."], "caution": "Some of these results are doubtful; see the notes after them.", "structure": {"cell": {"a": 11.45, "b": 3.726, "c": 8.765, "beta": 117.66}, "sites": [["Pt", "2a", 0, 0, 0], ["Ge", "4i", 0.2424, 0, 0.1969], ["Te", "4i", 0.4772, 0, 0.1997], ["S", "4i", 0.1907, 0, 0.6221]], "relaxed_in": "r²SCAN+rVV10", "starting_structure": "a calculated one from the Alexandria database"}, "values": {"sites": {"Pt": {"Vzz_1e21_V_per_m2": null}, "Ge": {"Vzz_1e21_V_per_m2": -10.2, "asymmetry": 0.28, "isotope": "73Ge", "quadrupole_coupling_size_MHz": 48.3, "highest_NQR_line_MHz": 7.99}, "Te": {"Vzz_1e21_V_per_m2": 19.2, "asymmetry": 0.94}, "S": {"Vzz_1e21_V_per_m2": -14.1, "asymmetry": 0.83, "Vzz_axis": "along a", "isotope": "33S", "quadrupole_coupling_size_MHz": 23.7, "highest_NQR_line_MHz": 13.1}}}, "ground_state": {"method": "r²SCAN+rVV10", "program": "dft", "energy_above_hull_meV_per_atom": 98, "magnetic_order": "none"}, "notes_on_the_results": {"notes": ["In 10²¹ V/m², Vzz comes out as +11.6 (asymmetry 0.21) at Pt. That isn't given as a value, since it's what is left of large parts that cancel, on which our codes have disagreed.", "By Löwdin's projections, S's p orbital along the axis of Vzz holds 1.76 electrons, and the two across it 1.38 each on average. These counts move charge from anions to cations, so they compare only between sites with like neighbours, and to about 0.03 electron. In our tests such counts followed large changes of a gradient, but not always those of about 10%.", "Where the asymmetry is near 1, Vzz's sign and axis say little."]}, "run_times": {"this_property": ["r²SCAN+rVV10 single point with electric field gradients (7 atoms, 240 k-points): 19 s on 4 vCPUs (AMD EPYC).", "r²SCAN+rVV10 single point (7 atoms, 240 k-points): 24 s on 4 vCPUs (AMD EPYC).", "Together these used 2.9 vCPU-minutes."]}}